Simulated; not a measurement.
{"formula": "InHf2Te4", "space_group": "P2/m", "property": "optical response and colour of a metal", "method": {"name": "r²SCAN+rVV10", "program": "dft", "known_error": "In our tests on 21 metals, its reflectance near 633 nm missed the measured one by 4 percentage points in the median, but by 19 to 28 in copper, TiN and AuAl₂, and in an earlier test by 38 in VN."}, "notes": ["The spectrum is that of independent particles, without local fields or spin–orbit coupling. The free electrons' damping isn't calculated, but taken as 0.1 eV. The transitions between bands are smeared by 0.1 eV, and their lifetimes, which would smooth peaks and dips, are left out.", "A reflectance is a flat surface's at normal incidence, and the colour is that of its mirror reflection in daylight. They and ε are means over polarisations. The film is free-standing and has that mean ε, and the sunlight is AM1.5G. The sphere is far smaller than the wavelength, and a value for a range is a mean over photon energy. The dip is the lowest clear local minimum from 390 to 750 nm, and its place is only rough.", "The lowest plasmon is taken as the first energy at which ε₁ rises through zero with an ε₂ under 2, or under 5 if that zero is sharp. The strongest peak of energy loss can lie far higher."], "values": {"unscreened_plasma_energy_of_free_electrons_eV": 2.77, "least_unscreened_plasma_energy_over_polarisations_eV": 0.96, "polarisation_of_plasmon_and_onset": "in the direction in which the crystal conducts best", "lowest_plasmon_eV": 0.86, "interband_onset_eV": null, "width_of_clear_window_above_plasmon_eV": 0.0, "reflectance_percent": {"450 nm": 33, "550 nm": 34, "633 nm": 40, "650 nm": 42}, "permittivity_at_633_nm": {"ε1": 4.5, "ε2": 10}, "dip_in_reflectance": {"wavelength_nm": 420, "reflectance_percent": 31}, "interband_ε2": {"0.5 eV": 6.0, "0.75 eV": 2.8, "1 eV": 3.3, "1.25 eV": 8.6, "1.5 eV": 11, "2 eV": 9.3, "3 eV": 7.5, "5 eV": 12}, "colour_CIELAB": {"L*": 66, "a*": 3, "b*": 3, "C*": 4}, "sunlight_absorbed_by_an_opaque_piece_percent": 61, "daylight_through_a_10_nm_film_percent": 44, "width_of_hyperbolic_range_eV": 0.48, "absorption_of_a_small_sphere_in_water_um2_per_um3": {"400 to 700 nm": 14, "700 to 1350 nm": 4.3}, "mean_interband_ε2_from_800_to_2500_nm": 5.9}, "structure": {"cell": {"a": 6.898, "b": 3.988, "c": 8.4, "beta": 105.51}, "sites": [["In", "1a", 0, 0, 0], ["Hf", "1f", 0, 0.5, 0.5], ["Hf", "1g", 0.5, 0, 0.5], ["Te", "2m", 0.2398, 0, 0.7167], ["Te", "2n", 0.2649, 0.5, 0.2831]], "relaxed_in": "r²SCAN+rVV10", "starting_structure": "a calculated one from the Alexandria database"}, "ground_state": {"method": "r²SCAN+rVV10", "program": "dft", "energy_above_hull_meV_per_atom": 76, "magnetic_order": "none"}, "notes_on_the_results": {"notes": ["The free electrons' plasma energy is 2.77 eV (3.4 along b, 3.3 along a and 1.0 perpendicular to the ab plane). The plasmon is given for light polarised in the direction in which the crystal conducts best. With the transitions between bands, the lowest plasmon lies at 0.86 eV, where that polarisation's ε₁ rises through zero and ε₂, with the free electrons' part, is 3.7. With such a loss a zero counts only if its width is under a fifth of its energy, and this one's width is 0.15 eV, which depends on the assumed damping.", "Up to 8 eV, the mean ε₂ of the transitions between bands has local peaks of 14 at 1.7 eV and 12 at 4.7 eV. For light polarised in the direction in which the crystal conducts best, the ε₂ of the transitions between bands is already over 1 at 0.3 eV, the lowest energy that is looked at, so no onset is given. It is over 1 at the plasmon, so no clear window, in which it would stay under 1, opens there.", "At 633 nm, depending on the polarisation, the reflectance runs from 35 to 42%, a contrast of 7 points.", "Between 0.5 and 5 eV, a small sphere of it in water absorbs with its most prominent peak at 0.81 eV, where its cross-section for each volume is 16 μm² per μm³ and ε is −3.6 + 3.3i for the polarisation that absorbs most. By 5 eV that cross-section has risen further, to 45. The sphere's plasmon needs ε₁ near −3.5 and a small ε₂.", "From 0.33 eV to 0.81 eV the crystal is hyperbolic: ε₁ is negative for one polarisation and positive for another, and in both larger in size than ε₂. The loss matters least at 0.68 eV, where ε is −13 + 5.6i along a and 12 + 5.2i perpendicular to the ab plane. Its lower end is set by the positive ε₁, and just beyond it ε is 8.2 + 8.8i perpendicular to the ab plane. Its upper end is set by the negative ε₁, and just beyond it ε is −3.0 + 3.2i at 3° from a."]}, "run_times": {"this_property": ["r²SCAN+rVV10 single point with independent-particle optics (7 atoms, 280 k-points, 140-point k-mesh for the optics, 136 bands, k·p interpolation between the k-points): 39 s on 16 vCPUs (AMD EPYC)."]}}